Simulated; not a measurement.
{"formula": "BaNiPu2N4", "space_group": "Cmcm", "property": "plasma frequency and Fermi velocity", "method": {"name": "r²SCAN", "program": "The DFT code and BoltzTraP2 26.3.1", "known_error": "In our tests on 28 metals, its plasma frequencies missed the measured ones by 13% in the median and were mostly too high, most of all in the magnets Fe and FeSn, at 1.7 and 2.6 times the measured."}, "notes": ["BoltzTraP2 interpolated the bands from 1120 irreducible k-points. The sums over the Fermi surface are at 300 K, without spin–orbit coupling. The plasma frequency is Drude's, unscreened. All electrons are taken to have one mean free path λ, which isn't calculated. Correlations that make electrons heavier are left out.", "In reality an actinide's 5f bands are much changed by spin–orbit coupling and by correlation, which are left out, so these figures are only a rough guide wherever those bands reach the Fermi level.", "These are the figures of the magnetic order that is given, and can change much with that order.", "The remaining notes are on the crystal's structure and ground state.", "A partly filled 5f shell has several states in r²SCAN, and a calculation can end in one that is up to 0.1 eV per atom above the lowest, with another gap and another ranking of the magnetic orders. In our tests, r²SCAN's volumes for metals with moments on plutonium ran from 6% too small to 10% too large.", "The ground state's moments on plutonium are the spins alone, without the orbital moments that spin–orbit coupling brings. The real moments on plutonium, and their order, may be quite different, and in many such metals they vanish.", "DFT can miss strong correlation in the 5f bands of plutonium, so the real states at the Fermi level may be quite different.", "r²SCAN can give a metal moments that are too large, or that the real one lacks, and can choose the wrong order."], "caution": "The crystal's structure or ground state is in some doubt; see the notes after the results.", "values": {"plasma_frequency_eV": 1.08, "rms_fermi_velocity_1e5_m_per_s": 1.41, "resistivity_times_mean_free_path_1e-16_ohm_m2": 65.7, "lowest_plasma_frequency_eV": 0.44, "highest_plasma_frequency_eV": 1.58, "resistivity_times_mean_free_path_along_best_axis_1e-16_ohm_m2": 32.9, "resistivity_times_mean_free_path_along_worst_axis_1e-16_ohm_m2": 337, "spin_polarisation_of_current_percent": 100}, "structure": {"cell": {"a": 3.522, "b": 11.845, "c": 11.59}, "sites": [["Ba", "4c", 0, 0.0946, 0.25], ["Ni", "4c", 0, 0.821, 0.25], ["Pu", "8f", 0, 0.3664, 0.0567], ["N", "4a", 0, 0, 0], ["N", "4c", 0, 0.407, 0.25], ["N", "8f", 0, 0.254, 0.6022]], "relaxed_in": "r²SCAN", "starting_structure": "a calculated one from the Alexandria database"}, "ground_state": {"method": "r²SCAN", "program": "dft", "energy_above_hull_meV_per_atom": 0, "magnetic_order": "ferrimagnetic"}, "notes_on_the_results": {"notes": ["The plasma frequency is 1.58 eV along c, 0.91 along a and 0.44 along b, with a root mean square of 1.08.", "The resistivity times λ is 32.9 × 10⁻¹⁶ Ω m² along c, 81.3 along a and 337 along b, with a harmonic mean of 65.7.", "The mean plasma frequency is 1.08 eV for the majority spin and 0.00 eV for the minority spin, which add in squares. In these sums the two spins have 0.34 and 0.00 states per eV and atom. With one relaxation time, the current's spin polarisation is 100%, in favour of the majority spin.", "The remaining notes are on the crystal's structure and ground state.", "Without a U, r²SCAN may turn an insulating nitride with moments into a metal: in our tests HSE06 opened a gap of over 0.3 eV in 12 of 40 such metals.", "Spin–orbit coupling takes the ground state's density of states at the Fermi level from 0.37 to 0.28 per eV per atom."]}, "run_times": {"this_property": ["r²SCAN single point with band energies, 10 runs (16 atoms, 480 k-points, spin-polarised): from 2.8 min (bands at 210 k-points) to 7.1 min (bands at 373 k-points) on 16 vCPUs (Intel Xeon), summing to 49 min.", "BoltzTraP2, band interpolation and Boltzmann transport, 4 runs (16 atoms, 14 bands): from 3 s (68 irreducible k-points) to 11 s (1,120 irreducible k-points) on 4 vCPUs (AMD EPYC), summing to 25 s.", "Together these used 13 vCPU-hours."]}}